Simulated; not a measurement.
{"formula": "Rb2Zn5Sb4", "space_group": "Cmcm", "property": "orbital make-up of the electronic states", "method": {"name": "r²SCAN+rVV10, with Löwdin's projections of the states", "program": "our DFT code", "known_error": "In our tests on 61 crystals, our DFT code and VASP agreed within 0.05 eV on a centre and 1 point on a share nine times in ten, but another choice of orbitals often changes a share by 10 to 60% of itself, and typically moves a centre by 0.1 eV, or by 0.3 for an early metal's d and 0.7 for a metal's p."}, "notes": ["Our DFT code projects the states on free atoms' orbitals, made orthogonal by Löwdin's method, and our own script averages over energy, so counts and shares are approximate.", "A shell's centre is the mean energy of the middle 80% of its filled states, over all its element's atoms, and its marks are the means around their 10% and 90% points. Its count includes its share of the bonds, so a formally empty shell has one too.", "In our tests against measurement (in arXiv:1505.05245 and arXiv:2007.11150), r²SCAN put the d states of Zn and Cd 1.6 to 3.2 eV too high.", "Energies are from the Fermi level, and states are counted down to −17 eV. A shell may have gaps between its marks, so its centre is a mean and needn't be a level. Weight in a distant band can pull a mark far out, and the centre too.", "Densities of states are of both spins, and are converged to about 5%, except beside narrow peaks and in dips. Those at the Fermi level are averaged over about 0.1 eV, so beside a steep edge they take in its tail.", "The empty d shell of Rb isn't projected on, though those of Ca, Sr and Ba are. So the other atoms' figures take in part of that weight, and can read up to about a fifth higher than they would beside one of those three.", "The rest of the states lies in shells that aren't named, such as most elements' outer s, or in no orbital, as between the atoms. Most metals' empty p shells aren't projected on, so their neighbours' counts and shares take in part of that weight.", "These states are calculated without spin–orbit coupling, which would split Rb 4p and Sb 5p."], "caution": "The crystal's structure or ground state is in some doubt; see the notes after the results.", "structure": {"cell": {"a": 12.339, "b": 7.53, "c": 12.392}, "sites": [["Rb", "8e", 0.2247, 0, 0], ["Zn", "4c", 0, 0.0064, 0.25], ["Zn", "8f", 0, 0.3426, 0.6102], ["Zn", "8g", 0.1403, 0.3953, 0.25], ["Sb", "8f", 0, 0.2751, 0.0986], ["Sb", "8g", 0.1597, 0.761, 0.25]], "relaxed_in": "r²SCAN+rVV10", "starting_structure": "a measured one from the Crystallography Open Database"}, "values": {"filled_shells": {"Rb 4p": {"electrons_per_atom": 6.0, "centre_eV": -12.25, "lower_mark_eV": -12.5, "upper_mark_eV": -12.0}, "Zn 3d": {"electrons_per_atom": 10.0, "centre_eV": -7.57, "lower_mark_eV": -7.8, "upper_mark_eV": -7.3}, "Sb 5s": {"electrons_per_atom": 1.8, "centre_eV": -9.42, "lower_mark_eV": -10.8, "upper_mark_eV": -5.0}, "Sb 5p": {"electrons_per_atom": 4.6, "centre_eV": -2.59, "lower_mark_eV": -5.8, "upper_mark_eV": -0.9}}, "states_at_the_fermi_level_per_eV_per_atom": 0.021, "mean_states_per_eV_per_atom_in_ranges_from_the_fermi_level": {"−1.5 to 0 eV": 0.36, "−0.3 to 0 eV": 0.084, "0 to 0.3 eV": 0.011, "0 to 1.5 eV": 0.14}, "shares_at_the_fermi_level_percent": {"Sb 5p": 81, "Zn 3d": 3, "Sb 5s": 2, "the rest": 14}, "states_at_the_fermi_level_per_eV_per_atom_of_its_element": {"Zn 3d": 0.001, "Sb 5s": 0.001, "Sb 5p": 0.047}}, "ground_state": {"method": "r²SCAN+rVV10", "program": "our DFT code", "energy_above_hull_meV_per_atom": 0, "magnetic_order": "none"}, "notes_on_the_results": {"notes": ["Within 1.5 eV of the Fermi level the density of states, per eV and atom and averaged over about 0.1 eV, is highest (0.59) at the lower end of that range. Within 1.5 eV of the Fermi level it is lowest (0.010) at +0.10 eV.", "The remaining notes are on the crystal's structure and ground state.", "The ground state's bands, in r²SCAN+rVV10, touch or overlap only slightly, and that functional can close a real gap."]}, "run_times": {"this_property": ["Our DFT code, r²SCAN+rVV10 single point with density of states (22 atoms, 108 k-points, 600-point k-mesh for the density of states): 92 s on 16 vCPUs (AMD EPYC)."]}}